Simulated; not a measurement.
{"formula": "FeCu2Al3", "space_group": "Cmmm", "property": "orbital make-up of the electronic states", "method": {"name": "r²SCAN, with Löwdin's projections of the states", "program": "our DFT code", "known_error": "In our tests on 61 crystals, our DFT code and VASP agreed within 0.05 eV on a centre and 1 point on a share nine times in ten, but another choice of orbitals often changes a share by 10 to 60% of itself, and typically moves a centre by 0.1 eV, or by 0.3 for an early metal's d and 0.7 for a metal's p."}, "notes": ["Our DFT code projects the states on free atoms' orbitals, made orthogonal by Löwdin's method, and our own script averages over energy, so counts and shares are approximate.", "A shell's centre is the mean energy of the middle 80% of its filled states, over all its element's atoms, and its marks are the means around their 10% and 90% points. Its count includes its share of the bonds, so a formally empty shell has one too.", "Energies are from the Fermi level, and states are counted down to −12 eV, or −17 for Al 3p. A shell may have gaps between its marks, so its centre is a mean and needn't be a level. Weight in a distant band can pull a mark far out, and the centre too.", "Densities of states are of both spins, and are converged to about 5%, except beside narrow peaks and in dips. Those at the Fermi level are averaged over about 0.1 eV, so beside a steep edge they take in its tail.", "The rest of the states lies in shells that aren't named, such as most elements' outer s, or in no orbital, as between the atoms. Most metals' empty p shells aren't projected on, so their neighbours' counts and shares take in part of that weight.", "The remaining notes are on the crystal's structure and ground state.", "r²SCAN puts the magnetic metals Cr, Fe and Co too low in energy beside many of their compounds, so one that has been made can seem unstable, most of all where that element is among its competing phases.", "r²SCAN can give a metal moments that are too large, or that the real one lacks, and can choose the wrong order."], "values": {"filled_shells": {"Fe 3d": {"electrons_per_atom": 7.1, "centre_eV": -1.95, "lower_mark_eV": -4.0, "upper_mark_eV": -0.7}, "Cu 3d": {"electrons_per_atom": 9.7, "centre_eV": -4.26, "lower_mark_eV": -5.4, "upper_mark_eV": -3.1}, "Al 3p": {"electrons_per_atom": 2.5, "centre_eV": -4.46, "lower_mark_eV": -8.6, "upper_mark_eV": -1.1}}, "states_at_the_fermi_level_per_eV_per_atom": 0.25, "mean_states_per_eV_per_atom_in_ranges_from_the_fermi_level": {"−1.5 to 0 eV": 0.52, "−0.3 to 0 eV": 0.31, "0 to 0.3 eV": 0.27, "0 to 1.5 eV": 0.29}, "shares_at_the_fermi_level_percent": {"Fe 3d": 33, "Al 3p": 33, "Cu 3d": 8, "the rest": 25}, "states_at_the_fermi_level_per_eV_per_atom_of_its_element": {"Fe 3d": 0.5, "Cu 3d": 0.06, "Al 3p": 0.17}}, "structure": {"cell": {"a": 4.149, "b": 12.493, "c": 5.834}, "sites": [["Fe", "4i", 0, 0.336, 0], ["Cu", "2a", 0, 0, 0], ["Cu", "2d", 0, 0, 0.5], ["Cu", "4j", 0, 0.3373, 0.5], ["Al", "4l", 0, 0.5, 0.2433], ["Al", "8n", 0, 0.1706, 0.2397]], "relaxed_in": "r²SCAN", "starting_structure": "a calculated one from the Alexandria database"}, "ground_state": {"method": "r²SCAN", "program": "our DFT code", "energy_above_hull_meV_per_atom": 9, "magnetic_order": "antiferromagnetic"}, "notes_on_the_results": {"notes": ["Within 1.5 eV of the Fermi level the density of states, per eV and atom and averaged over about 0.1 eV, is highest (0.85) at −1.25 eV. Within 1.5 eV of the Fermi level it is lowest (0.25) at +0.45 eV."]}, "run_times": {"this_property": ["Our DFT code, r²SCAN single point with density of states (24 atoms, 162 k-points, 1,056-point k-mesh for the density of states, spin-polarised): 97 s on 16 vCPUs (AMD EPYC)."]}}